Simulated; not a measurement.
{"formula": "Ti5Co6Ga", "space_group": "Immm", "property": "orbital make-up of the electronic states", "method": {"name": "r²SCAN, with Löwdin's projections of the states", "program": "our DFT code", "known_error": "In our tests on 61 crystals, our DFT code and VASP agreed within 0.05 eV on a centre and 1 point on a share nine times in ten, but another choice of orbitals often changes a share by 10 to 60% of itself, and typically moves a centre by 0.1 eV, or by 0.3 for an early metal's d and 0.7 for a metal's p."}, "notes": ["Our DFT code projects the states on free atoms' orbitals, made orthogonal by Löwdin's method, and our own script averages over energy, so counts and shares are approximate.", "A shell's centre is the mean energy of the middle 80% of its filled states, over all its element's atoms, and its marks are the means around their 10% and 90% points. Its count includes its share of the bonds, so a formally empty shell has one too.", "Energies are from the Fermi level, and states are counted down to −12 eV, or −17 for Ti 3d, Ga 4s and Ga 4p. A shell may have gaps between its marks, so its centre is a mean and needn't be a level. Weight in a distant band can pull a mark far out, and the centre too.", "Densities of states are of both spins, and are converged to about 5%, except beside narrow peaks and in dips. Those at the Fermi level are averaged over about 0.1 eV, so beside a steep edge they take in its tail.", "The rest of the states lies in shells that aren't named, such as most elements' outer s, or in no orbital, as between the atoms. Most metals' empty p shells aren't projected on, so their neighbours' counts and shares take in part of that weight.", "The remaining notes are on the crystal's structure and ground state.", "r²SCAN puts the magnetic metals Cr, Fe and Co too low in energy beside many of their compounds, so one that has been made can seem unstable, most of all where that element is among its competing phases.", "r²SCAN can give a metal moments that are too large, or that the real one lacks, and can choose the wrong order."], "values": {"filled_shells": {"Ti 3d": {"electrons_per_atom": 2.9, "centre_eV": -2.44, "lower_mark_eV": -4.3, "upper_mark_eV": -0.7}, "Co 3d": {"electrons_per_atom": 7.8, "centre_eV": -2.53, "lower_mark_eV": -4.0, "upper_mark_eV": -1.2}, "Ga 4s": {"electrons_per_atom": 1.3, "centre_eV": -7.53, "lower_mark_eV": -9.0, "upper_mark_eV": -3.2}, "Ga 4p": {"electrons_per_atom": 2.9, "centre_eV": -3.56, "lower_mark_eV": -5.9, "upper_mark_eV": -0.9}}, "states_at_the_fermi_level_per_eV_per_atom": 0.41, "mean_states_per_eV_per_atom_in_ranges_from_the_fermi_level": {"−1.5 to 0 eV": 0.72, "−0.3 to 0 eV": 0.33, "0 to 0.3 eV": 0.47, "0 to 1.5 eV": 1.16}, "shares_at_the_fermi_level_percent": {"Ti 3d": 60, "Co 3d": 20, "Ga 4p": 4, "the rest": 16}, "states_at_the_fermi_level_per_eV_per_atom_of_its_element": {"Ti 3d": 0.59, "Co 3d": 0.17, "Ga 4s": 0.015, "Ga 4p": 0.2}}, "structure": {"cell": {"a": 4.185, "b": 5.941, "c": 12.567}, "sites": [["Ti", "2a", 0, 0, 0], ["Ti", "4i", 0, 0, 0.3393], ["Ti", "4j", 0.5, 0, 0.1684], ["Co", "4h", 0, 0.2597, 0.5], ["Co", "8l", 0, 0.2458, 0.1695], ["Ga", "2d", 0.5, 0, 0.5]], "relaxed_in": "r²SCAN", "starting_structure": "a calculated one from the Alexandria database"}, "ground_state": {"method": "r²SCAN", "program": "our DFT code", "energy_above_hull_meV_per_atom": 13, "magnetic_order": "ferromagnetic"}, "notes_on_the_results": {"notes": ["Within 1.5 eV of the Fermi level the density of states, per eV and atom and averaged over about 0.1 eV, is highest (2.38) at +1.20 eV. Within 1.5 eV of the Fermi level it is lowest (0.31) at −0.20 eV."]}, "run_times": {"this_property": ["Our DFT code, r²SCAN single point with density of states (12 atoms, 9×9×9 k-mesh, 17×17×17 k-mesh for the density of states, spin-polarised): 2.7 min on 16 vCPUs (Intel Xeon)."]}}